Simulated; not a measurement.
{"formula": "Nb8C2N", "space_group": "C2/m", "property": "plasma frequency and Fermi velocity", "method": {"name": "r²SCAN", "program": "The DFT code and BoltzTraP2 26.3.1", "known_error": "In our tests on 28 metals, its plasma frequencies missed the measured ones by 13% in the median and were mostly too high, most of all in the magnets Fe and FeSn, at 1.7 and 2.6 times the measured."}, "notes": ["BoltzTraP2 interpolated the bands from 917 irreducible k-points. The sums over the Fermi surface are at 300 K, without spin–orbit coupling. The plasma frequency is Drude's, unscreened. All electrons are taken to have one mean free path λ, which isn't calculated. Correlations that make electrons heavier are left out."], "structure": {"cell": {"a": 9.663, "b": 7.339, "c": 4.64, "beta": 92.43}, "sites": [["Nb", "4i", 0.1602, 0, 0.7203], ["Nb", "4i", 0.3888, 0, 0.2426], ["Nb", "8j", 0.116, 0.2116, 0.2387], ["C", "4i", 0.3851, 0, 0.7392], ["N", "2a", 0, 0, 0]], "relaxed_in": "r²SCAN", "starting_structure": "a calculated one from the Alexandria database"}, "values": {"plasma_frequency_eV": 3.47, "rms_fermi_velocity_1e5_m_per_s": 3.7, "resistivity_times_mean_free_path_1e-16_ohm_m2": 15.9, "lowest_plasma_frequency_eV": 3.34, "highest_plasma_frequency_eV": 3.64, "resistivity_times_mean_free_path_along_best_axis_1e-16_ohm_m2": 14.6, "resistivity_times_mean_free_path_along_worst_axis_1e-16_ohm_m2": 17.1}, "ground_state": {"method": "r²SCAN", "program": "dft", "energy_above_hull_meV_per_atom": 83, "magnetic_order": "none"}, "notes_on_the_results": {"notes": ["The plasma frequency is 3.64 eV at 19° from c, 3.43 along b and 3.34 at 19° from the normal to the bc plane, with a root mean square of 3.47. On their own k-mesh, these sums have 0.50 states per eV and atom at the Fermi level.", "The resistivity times λ is 14.6 × 10⁻¹⁶ Ω m² at 18° from c, 16.3 along b and 17.1 at 18° from the normal to the bc plane, with a harmonic mean of 15.9."]}, "run_times": {"this_property": ["r²SCAN single point with band energies, 5 runs (11 atoms, 288 k-points): from 9 s (bands at 138 k-points) to 31 s (bands at 917 k-points) on 16 vCPUs (Intel Xeon), summing to 1.7 min.", "BoltzTraP2, band interpolation and Boltzmann transport, 3 runs (11 atoms, 6 bands): from 2 s (138 irreducible k-points) to 4 s (917 irreducible k-points) on 4 vCPUs (AMD EPYC), summing to 8 s.", "Together these used 27 vCPU-minutes."]}}